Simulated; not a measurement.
{"formula": "NbPtBe", "space_group": "Pnma", "property": "a calculation that gave no result", "of": {"calculation": "a search for hops in a learned potential", "settings": {"ion": "Be", "by": "vacancy"}}, "method": {"name": "a search for hops in a learned potential, for the crystal as relaxed in r²SCAN", "program": "UPET 0.3.1, and the DFT code"}, "structure": {"cell": {"a": 6.385, "b": 3.55, "c": 7.197}, "sites": [["Nb", "4c", 0.0205, 0.25, 0.1681], ["Pt", "4c", 0.1508, 0.25, 0.5685], ["Be", "4c", 0.2758, 0.25, 0.8736]], "relaxed_in": "r²SCAN", "starting_structure": "a calculated one from the Open Quantum Materials Database"}, "ground_state": {"method": "r²SCAN", "program": "dft", "energy_above_hull_meV_per_atom": 0, "magnetic_order": "none"}, "notes_on_the_results": {"notes": ["No barrier is given for Be by vacancies, since the search in the learned potential failed to reach the saddle of a hop that may decide the barrier, and a second search, in PET-OMat, gave no sound path either. So DFT had no sound path to calculate. The search ran in the learned potential PET-MAD, in a supercell of 48 atoms that repeats every 9.5 Å, with the crystal's lattice held. The vacancy and its saddles were then relaxed again in a cell of 288 atoms (16.3 Å), whose energies are given. Energies are counted from the vacancy's lowest form. The lowest hops are one of 3.66 Å along ⟨201⟩, with its saddle at 3.22 eV; one of 3.55 Å along b, at 3.58 eV; one of 4.03 Å, at 3.95 eV; one of 3.83 Å, at 4.13 eV; one of 4.34 Å along ⟨221⟩, at 4.52 eV. Of 6 candidate hops, 5 were followed to a saddle. As the potential relaxes them, without DFT, the hops that it followed to a saddle cross the crystal along a at 3.22 eV, which is at best an upper limit. That figure doesn't count as a value. Halfway along, and roughly relaxed by the potential in the smaller cell, one hop whose saddle wasn't reached lies at 3.43 eV. The search broke down there, so that is no result. Every barrier, place, length and energy here, but the perfect crystal's, comes from structures that the learned potential relaxed and DFT didn't. Fixed settings of the search for hops, unless a run says otherwise: BFGS relaxes the defect's forms to 0.015 eV/Å or for 150 steps, whichever comes first. A band starts with 5 to 9 images between its ends, and has springs of 1 eV/Å² and the improved tangent. FIRE moves it to 0.3 eV/Å or for 25 steps, and then, with its top image climbing and looser limits for the others, to 0.04 eV/Å or for 80 steps. A band that passes a resting place is split there. A top image that hasn't settled is then moved on its own, by BFGS. A hop is given up if its ends relax to other places, if over 0.12 eV/Å is left on its top image, or if an atom jumps over 2.2 Å between images. In a larger cell BFGS relaxes each form and saddle to 0.01 eV/Å or for 110 steps, with a saddle kept from moving along its band. Any band still running 120 minutes into the search is stopped, and so is any relaxation at 180 minutes. Within one search, any second potential only recalculates the energies, with no atom moved, and its figures aren't given here."]}, "run_times": {"this_calculation": ["The learned potential PET-MAD, relaxations and nudged elastic bands for a vacancy's hops (47 atoms, at least 5 paths, minima and saddles relaxed again with 287 atoms): 12 min on 16 vCPUs (AMD EPYC).", "The learned potential PET-OMat, relaxations and nudged elastic bands for a vacancy's hops (47 atoms, at least 6 paths, minima and saddles relaxed again with 287 atoms): 5.4 min on 16 vCPUs (AMD EPYC).", "Together these used 4.6 vCPU-hours."]}}